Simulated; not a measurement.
{"series": "Knocking O, kicked with any ligands of its own, off bare amorphous HfO₂, along the normal, after a modification (added HCl)", "what_changes": "the coverage, and with it the site", "about": "These values are gathered from the members' own records, and the series may have further members that aren't given here. A pair of members is compared in the methods that have both. The methods disagree on it if two put it in opposite orders, each by more than any stated margin, and it's otherwise too close to tell if one is within that margin. Signs are counted likewise. A percentage is null where the mean size is within the margin. Agreement between methods doesn't show that they're right.", "quantities": [{"quantity": "the least kick that takes it off, in eV", "methods_and_checks": ["Molecular dynamics in r²SCAN in VASP, on few k-points, with each threshold found to within 3%. Where surfaces are compared, each has one site, chosen for its few bonds to the host, and beside a foreign atom if any is. It needn't be the easiest site. A group's atoms all get the same velocity, and the threshold for a recoil of just one of them could be quite different. A sample was searched again in other functionals. Three thresholds in r²SCAN were checked against electron-beam damage. A threshold's largest part is the energy to free an atom, which was checked by 24 elements' cohesive energies, without zero-point or spin–orbit terms. In r²SCAN those are a mean of 0.36 eV (6%) off, and the differences between elements 0.51 eV (25%), of which 94% have the right sign. The three thresholds meet the marks that were set beforehand, and those differences miss theirs, of 20%. Neither check has a surface of this sort, so it's unchecked."], "members": [{"member": "none: O from atom 71, with 2 bonds to Hf", "r²SCAN": 10.2}, {"member": "9 in the cell, or 7.5 per nm²: H₂O from atom 106, with 0 bonds to the rest", "note": "Its own record lists doubts.", "r²SCAN": 0.645}]}, {"quantity": "the frozen removal energy, in eV", "methods_and_checks": ["In VASP, on few k-points. The energy to take the kicked atoms far away with every atom frozen, theirs and the slab's, as single points on the r²SCAN structure. The slab and the free atoms are each neutral, and each the lowest that a few starting spins led to. The other methods start from r²SCAN's electronic states, and only rVV10 has long-range dispersion. Nothing relaxes, so it's more than a desorption energy. It can't be measured."], "members": [{"member": "none: O from atom 71, with 2 bonds to Hf", "r²SCAN": 9.57, "r²SCAN+rVV10": 9.62, "PBEsol": 9.9, "RPBE": 9.02, "HSE06": 9.27}, {"member": "9 in the cell, or 7.5 per nm²: H₂O from atom 106, with 0 bonds to the rest", "note": "Its own record lists doubts.", "r²SCAN": 0.69, "r²SCAN+rVV10": 0.77, "PBEsol": 0.74, "RPBE": 0.42, "HSE06": 0.62}], "agreement": {"margin": 0.1, "all methods": {"on_each_member's_sign": {"agree": 2, "disagree": 0}, "on_each_pair's_order": {"agree": 1, "disagree": 0}}, "r²SCAN+rVV10 against r²SCAN": {"on_each_member's_sign": {"agree": 2, "disagree": 0}, "on_each_pair's_order": {"agree": 1, "disagree": 0}, "mean_difference": 0.065, "mean_absolute_difference_as_percent_of_the_mean_size": 1.3, "mean_absolute_difference_in_changes_between_members_as_percent_of_their_mean_size": 0.3}, "PBEsol against r²SCAN": {"on_each_member's_sign": {"agree": 2, "disagree": 0}, "on_each_pair's_order": {"agree": 1, "disagree": 0}, "mean_difference": 0.19, "mean_absolute_difference_as_percent_of_the_mean_size": 3.7, "mean_absolute_difference_in_changes_between_members_as_percent_of_their_mean_size": 3.2}, "RPBE against r²SCAN": {"on_each_member's_sign": {"agree": 2, "disagree": 0}, "on_each_pair's_order": {"agree": 1, "disagree": 0}, "mean_difference": -0.41, "mean_absolute_difference_as_percent_of_the_mean_size": 8.0, "mean_absolute_difference_in_changes_between_members_as_percent_of_their_mean_size": 3.2}, "HSE06 against r²SCAN": {"on_each_member's_sign": {"agree": 2, "disagree": 0}, "on_each_pair's_order": {"agree": 1, "disagree": 0}, "mean_difference": -0.185, "mean_absolute_difference_as_percent_of_the_mean_size": 3.6, "mean_absolute_difference_in_changes_between_members_as_percent_of_their_mean_size": 2.6}}}]}